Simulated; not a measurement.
{"formula": "MgCdTe2", "space_group": "R3m", "property": "point defect", "of": {"defect": "N on Te's site", "site": ["Te", "3a", 0, 0, 0.3725]}, "method": {"name": "HSE06 supercell at one k-point, with the atoms held where r²SCAN+rVV10 left them after a search in PBEsol, and corrected for its size", "program": "VASP 6.6.1, with our DFT code for the band gap and the permittivities, and pydefect 0.10.1 for the correction", "known_error": "Only two deep acceptors' levels were checked, which were 0.06 and 0.13 eV deeper than measured."}, "notes": ["Charges from +3 to −1 were calculated, in a supercell of 48 atoms whose images lie 12.1 Å apart. There, at one mean-value k-point, away from Γ, VASP relaxed 15 defect structures with PBEsol, and then, with r²SCAN+rVV10, the best at each charge that the defect held. A relaxation stops, often at its first step in the second functional, once it is predicted to gain under 4 meV more in the first or 8 meV in the second, and that gain is counted. One that runs out of steps may have up to 50 meV left. The size correction (after Kumagai and Oba) uses a static permittivity of 8.6 to 8.7 by axis. Of two sites it is on the one that is lowest at a charge of −1, by 0.67 eV in PBEsol. Its other charges were started only there, and on another site its levels may differ.", "Only the nearest neighbours are listed, so longer bonds may be left out.", "The remaining notes are on the crystal's structure and ground state.", "The gap in r²SCAN+rVV10 is typically 20 to 30% too narrow, by our tests.", "With spin–orbit coupling a gap in r²SCAN+rVV10 is usually too narrow, so it needn't be nearer the real one than the gap without."], "values": {"host_band_gap_eV": 2.22, "stable_charges": [1, -1], "further_charges_may_be_stable": true, "transition_levels": [{"charges": "+1/-1", "above_valence_band_eV": 0.17, "below_conduction_band_eV": 2.05}]}, "structure": {"cell": {"a": 4.585, "c": 22.399}, "sites": [["Mg", "3a", 0, 0, 0], ["Cd", "3a", 0, 0, 0.4986], ["Te", "3a", 0, 0, 0.3725], ["Te", "3a", 0, 0, 0.8755]], "relaxed_in": "r²SCAN+rVV10", "starting_structure": "a calculated one from the Alexandria database"}, "ground_state": {"method": "r²SCAN+rVV10", "program": "our DFT code", "energy_above_hull_meV_per_atom": 2, "magnetic_order": "none"}, "notes_on_the_results": {"notes": ["VASP then ran HSE06 on four of the defect's structures and on the perfect cell, with the atoms held. Those are the states that were stable in r²SCAN or might become so, and the hybrid hasn't tested any other charge. The valence-band top is the perfect cell's highest level, moved by r²SCAN's step from its k-point to the true top, and the gap of 2.2 eV is HSE06's by our DFT code. These values leave out spin–orbit coupling, which narrows the ground state's gap by 0.26 eV.", "As the Fermi level rises through the gap, the defect's charge goes from +1 to −1. (+1/−1) lies 0.17 eV above the valence-band top and 2.05 eV below the conduction-band bottom. It takes more than one electron at once, but there the charge 0 lies 0.01 eV higher, so near that a negative U isn't shown.", "Counting from the valence-band top, the study from r²SCAN+rVV10's energies, in the same gap, has (0/−1) shallow, about 0.11 eV from the valence-band top by a hydrogen-like model.", "At a charge of −1, it has 3 Mg at 2.04 Å and 1 Cd at 2.22 Å, where Te had 3 Mg at 2.79 Å and 1 Cd at 2.82 Å, and 3 Mg atoms have moved 0.7 Å towards the defect's site. At a charge of +1, it has 3 Mg at 2.09 Å and 1 Te at 2.17 Å, where Te had 3 Mg at 2.79 Å and 1 Cd at 2.82 Å (of which 1 Cd is now 4.96 Å away), and lies 1.3 Å off the site, and one Te atom has moved 1.2 Å towards the defect's site.", "These further numbers aren't settled. Another state at a charge of 0 isn't counted, since some of the charge is in a band. If it is counted, then by HSE06's own states, at +1, 0 and −1, (+1/0) lies 0.11 eV above the valence-band top, and (0/−1) lies 0.22 eV above the valence-band top. The energy of so spread a hole depends on the cell. At its one k-point, the perfect crystal's highest filled level lies 0.11 eV below the valence-band top, and the hole gains up to 0.08 eV by exchange with itself."]}, "run_times": {"this_property": ["Our DFT code, r²SCAN single point, 2 runs (4 atoms): 4 s (64 k-points) and 8 s (256 k-points) on 4 vCPUs (AMD EPYC).", "Our DFT code, r²SCAN single point with band energies, 3 runs (4 atoms): from 4 s (196 k-points, bands at 4 k-points) to 11 s (64 k-points, bands at 68 k-points) on 4 vCPUs (AMD EPYC), summing to 20 s.", "Our DFT code, HSE06 single point (4 atoms, 64 k-points): 15 s on 16 vCPUs (AMD EPYC).", "Our DFT code, r²SCAN DFPT Γ-point phonons, permittivity and Born charges with their ground state (4 atoms, 108 k-points, 500-point k-mesh for the density and further k-points of its own for the field's response): 48 s on 4 vCPUs (AMD EPYC).", "pydefect, finite-size charge corrections, 19 runs: 2 to 4 s each on 4 vCPUs, summing to 49 s.", "Its runs, timed or not, include those on the perfect crystal, and the semilocal search for the defect's structures."]}}